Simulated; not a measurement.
{"formula": "V4O7", "space_group": "P-1", "property": "sound speeds, the Debye temperature, and rough estimates of the thermal conductivity", "method": {"name": "Christoffel's equation for sound, starting from the crystal as relaxed in PBE", "program": "dft", "run_in": "PBE", "by_quantity": ["Debye temperature, longitudinal speed of sound, transverse speed of sound: PBE, from the elastic constants"], "in_general": "The elastic constants, from strained cells in the ground state's own method, give the speeds and the Debye temperature. Cahill's model gives the conductivity of a glass, and Slack's formula a rough one for the crystal, with no scattering calculated and the anharmonicity guessed from Poisson's ratio. In our test on 51 measured crystals, with r²SCAN's elastic constants, Slack's was typically off by a factor of 2.6, either way. The ground state's own program gives the stresses. Our own scripts fit the elastic constants to them, and apply the published formulas.", "caveats": ["The ground state's runs didn't search the filling of the open d or f shell, so a state of lower energy, perhaps with a gap, may have been missed."]}, "values": {"longitudinal_sound_speed_of_a_polycrystal_in_km/s": 8.22, "shear_sound_speed_of_a_polycrystal_in_km/s": 4.29, "Debye_mean_of_the_sound_speeds_in_km/s": 4.79, "highest_sound_speed_in_any_direction_in_km/s": 8.65, "lowest_sound_speed_in_any_direction_in_km/s": 3.58, "acoustic_impedance_of_a_polycrystal_in_MRayl": 38.4, "Debye_temperature_from_the_elastic_constants_in_K": 657, "least_lattice_thermal_conductivity_at_300_K_by_Cahill's_model_in_W/(m_K)": 1.46, "lattice_thermal_conductivity_at_300_K_by_Slack's_formula_in_W/(m_K)": null}, "structure": {"cell": {"a": 5.55, "b": 6.808, "c": 7.051, "alpha": 64.29, "beta": 70.5, "gamma": 75.02}, "sites": [["V", "2i", 0.1813, 0.1033, 0.2586], ["V", "2i", 0.1869, 0.0931, 0.7614], ["V", "2i", 0.282, 0.6287, 0.585], ["V", "2i", 0.2897, 0.6282, 0.0816], ["O", "2i", 0.0271, 0.1709, 0.0195], ["O", "2i", 0.0833, 0.3894, 0.2555], ["O", "2i", 0.1695, 0.7743, 0.2981], ["O", "2i", 0.205, 0.9472, 0.5647], ["O", "2i", 0.354, 0.3336, 0.5926], ["O", "2i", 0.4017, 0.5332, 0.839], ["O", "2i", 0.4721, 0.8977, 0.8603]], "relaxed_in": "PBE", "starting_structure": "a measured one from the Crystallography Open Database"}, "notes_on_the_results": {"notes": ["Sound, from the elastic constants by the DFT code's PBE: in a polycrystal 8.22 km/s lengthwise and 4.29 in shear, from a bulk modulus of 201 GPa, a shear modulus of 86.2 GPa and a density of 4.68 g/cm³. Its acoustic impedance is 38.4 MRayl.", "The three waves' speeds in km/s are 7.91, 4.76 and 4.20 along a; 8.08, 4.58 and 4.10 along b; 8.32, 4.41 and 3.74 along c. Over all directions they range from 3.58 to 8.65.", "Debye temperature: 657 K, from a mean speed of 4.79 km/s, which is over the single crystal's directions and weights the slowest waves most.", "Cahill's model gives 1.46 W/(m K) at 300 K for the conductivity that its lattice would have as a glass, which is roughly the least that it could have.", "In PBE it is a metal, whose electrons carry and scatter heat, so Slack's estimate is left out."]}, "run_times": {"this_calculation": ["PBE relaxation in a fixed cell for the elastic constants, 13 runs (22 atoms, 504 k-points, spin-polarised): from 3.3 min (5 steps) to 13 min (8 steps) on 16 vCPUs, summing to 77 min."]}}